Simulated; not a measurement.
{"formula": "Cu2FeAsO6", "space_group": "P1", "property": "lattice thermal conductivity", "of": {"temperature_K": 300}, "method": {"name": "the phonons' Boltzmann equation with three-phonon, four-phonon and isotope scattering but none by spins, and wave-like tunnelling between branches, on forces from r²SCAN+U", "program": "The DFT code, phono3py 4.13 and FourPhonon 1.3, with our own scripts for the force constants", "known_error": "In our test of r²SCAN near 300 K on 44 crystals that are bonded in three dimensions, it lay typically 13% above single crystals' measured values and 50% above polycrystals', and one in ten was off by a factor of 2. None of those was a metal or a magnet, or held hydrogen."}, "notes": ["The crystal is taken as perfectly ordered, and any mixing of its elements on one kind of site, as in a solid solution, would usually lower the conductivity, and greatly if their masses differ widely.", "The conductivity is a mean over directions, for the perfect lattice as it is at 0 K, whether or not that survives to this temperature.", "The force constants were fitted to the forces in 142 randomly displaced supercells, with Born charges found by perturbation theory with PBEsol+U, on the crystal as relaxed in that, with a U of 7 eV on Cu and 3.5 eV on Fe.", "The forces are those of the antiferromagnetic state that was calculated, at 0 K. Heat that the spins carry is left out, and so is their scattering of phonons. That scattering would lower the lattice's part, above all where the spins are disordered. In our test at 300 K, MnF₂, MnO and MnTe, and NiO and Fe₂O₃ with a U, came out at 0.7 to 1.4 times their measured conductivities, but Cr₂O₃ at 3.4 times.", "The strongest bonds set the cubic forces' share, which says little of a loosely held atom.", "The carriers' medians are weighted by the heat that each mode carries, and that of the free path needn't be the product of the other two. These medians follow whichever modes still carry the heat, so more scattering can raise them.", "Branches are counted from the lowest at each wavevector.", "The phonons' mesh has 891 wavevectors, and a listed mode's share of the heat is that of all its equivalent wavevectors together. The modes nearest Γ also stand for the longer waves that the mesh misses, so their shares, and those of the lowest frequencies, depend on the mesh.", "Tunnelling between branches is in the conductivity, and is left out of the shares of the heat and of the medians.", "An element's sites are numbered in the order in which the structure lists them.", "The heat capacity and the diffusivity too are the vibrations' alone.", "Wavevectors q are in the reciprocal axes of the conventional cell.", "The remaining notes are on the crystal's structure and ground state.", "r²SCAN binds monovalent Cu in oxides too weakly against divalent Cu and the metal, by about 0.1 eV for each Cu atom in our test against measurement. So it makes Cu₂O unstable against CuO and Cu, though the real one is stable.", "r²SCAN+U can choose the wrong magnetic order, or give one to a crystal that really has none."], "caution": "The crystal's structure or ground state is in some doubt; see the notes after the results.", "values": {"conductivity_W_per_m_K": 6.3, "conductivity_by_axis_W_per_m_K": {"a": 6.6, "b": 6.2, "c": 6.7}, "principal_conductivities_W_per_m_K": [5.5, 6.5, 6.9], "isotopically_pure_conductivity_W_per_m_K": 6.3, "conductivity_in_100_nm_grains_W_per_m_K": 4.5, "conductivity_by_axis_within_one_100_nm_grain_W_per_m_K": {"a": 4.8, "b": 4.6, "c": 4.6}, "frequency_below_which_heat_is_carried_in_100_nm_grains_cm-1": {"50%": 94, "90%": 222}, "percent_of_heat_by_the_lowest_three_branches_in_100_nm_grains": 76, "lattice_thermal_diffusivity_mm2_per_s": 1.9, "isochoric_heat_capacity_MJ_per_m3_K": 3.23, "heat_carriers": {"median_free_path_nm": 29, "median_speed_km_per_s": 3.4, "median_lifetime_ps": 6.9, "percent_of_heat_capacity_that_carries_half_the_heat": 0.71}, "frequency_below_which_heat_is_carried_cm-1": {"50%": 78, "90%": 195}, "percent_of_heat_by_frequency_cm-1": {"0 to 50": 19, "50 to 100": 46, "100 to 150": 20, "150 to 200": 6, "200 to 250": 4, "250 to 300": 1, "over 300": 4}, "percent_of_heat_by_branch": {"1": 21, "2": 33, "3": 29, "4": 2, "5": 1, "6": 2, "7 to 30": 11}, "modes_that_carry_the_most_heat": [{"branch": 3, "at": "q = (0, 0, 1/9)", "equivalent_wavevectors": 2, "frequency_cm-1": 57, "speed_km_per_s": 6.9, "lifetime_ps": 34, "percent_of_heat": 4.8}, {"branch": 3, "at": "q = (1/11, 0, 0)", "equivalent_wavevectors": 2, "frequency_cm-1": 55, "speed_km_per_s": 7.3, "lifetime_ps": 22, "percent_of_heat": 3.1}, {"branch": 3, "at": "q = (1/11, 1/9, 1/9)", "equivalent_wavevectors": 2, "frequency_cm-1": 64, "speed_km_per_s": 7.2, "lifetime_ps": 15, "percent_of_heat": 2.4}, {"branch": 3, "at": "q = (0, 1/9, 0)", "equivalent_wavevectors": 2, "frequency_cm-1": 60, "speed_km_per_s": 6.7, "lifetime_ps": 17, "percent_of_heat": 2.3}, {"branch": 2, "at": "q = (1/11, 0, 1/9)", "equivalent_wavevectors": 2, "frequency_cm-1": 35, "speed_km_per_s": 3.8, "lifetime_ps": 43, "percent_of_heat": 1.7}, {"branch": 2, "at": "q = (1/11, 1/9, 0)", "equivalent_wavevectors": 2, "frequency_cm-1": 35, "speed_km_per_s": 3.6, "lifetime_ps": 46, "percent_of_heat": 1.7}, {"branch": 1, "at": "q = (1/11, 0, 1/9)", "equivalent_wavevectors": 2, "frequency_cm-1": 32, "speed_km_per_s": 3.5, "lifetime_ps": 41, "percent_of_heat": 1.4}, {"branch": 1, "at": "q = (1/11, 1/9, 0)", "equivalent_wavevectors": 2, "frequency_cm-1": 30, "speed_km_per_s": 3.6, "lifetime_ps": 37, "percent_of_heat": 1.4}], "heat_capacity_weighted_anharmonic_linewidth_percent_of_frequency": 2.3, "cubic_forces_at_classical_thermal_displacements_percent_of_harmonic": 15, "four_phonon_percent_of_heat_carrying_phonons_scattering": 5, "tunnelling_percent_of_conductivity": 7}, "structure": {"cell": {"a": 4.975, "b": 5.032, "c": 5.251, "alpha": 65.07, "beta": 62.46, "gamma": 60.73}, "sites": [["Cu", "1a", 0, 0, 0], ["Cu", "1a", 0.4921, 0.4928, 0.5268], ["Fe", "1a", 0.2091, 0.2179, 0.3807], ["As", "1a", 0.6939, 0.7022, 0.91], ["O", "1a", 0.0596, 0.7973, 0.7101], ["O", "1a", 0.3337, 0.5888, 0.1964], ["O", "1a", 0.423, 0.0446, 0.7225], ["O", "1a", 0.5984, 0.9301, 0.1666], ["O", "1a", 0.7968, 0.4544, 0.6879], ["O", "1a", 0.906, 0.3305, 0.1799]], "relaxed_in": "r²SCAN+U (U = 2.5 eV on Fe)", "starting_structure": "a calculated one from the Alexandria database"}, "ground_state": {"method": "r²SCAN+U", "program": "dft", "energy_above_hull_meV_per_atom": 99, "magnetic_order": "antiferromagnetic"}, "notes_on_the_results": {"notes": ["The direction of the lowest principal value lies 30° from the normal to a and c.", "The conductivity would be 5% higher without four-phonon scattering, and unchanged in the relaxation-time approximation.", "Our own correction for the longest sound waves, which phono3py's mesh samples poorly, gives 14% of the conductivity.", "The grains' walls are taken to scatter every phonon. The conductivity in grains includes 0.43 W/(m K) of tunnelling, which was calculated again with the walls' scattering added to the modes' widths. The values by axis within one grain include tunnelling.", "Tunnelling isn't calculated again for the mean values without four-phonon scattering and with one isotope of each element, but is held at 0.43 W/(m K).", "By the fitted force constants, the lowest optical mode at Γ is 150 cm⁻¹, with 78% of its kinetic energy on Cu (47% on Cu2 and 31% on Cu1) and 14% on Fe; and the lowest mode of the waves that double the cell, at q = (0, 0, 1/2), is 92 cm⁻¹, with 38% of its kinetic energy on Cu (33% on Cu1), 28% on As and 25% on O. A mode can be low because its atoms are heavy, so these shares needn't show which atom is held most loosely.", "A separate calculation of its harmonic spectrum, by frozen waves, found no imaginary mode at its own wavevectors.", "The remaining notes are on the crystal's structure and ground state.", "The crystal's relaxation began in space group R3 with 10 atoms in the primitive cell, and didn't keep that symmetry.", "Against the structure on which the magnetic orders were first compared, the lowest one's relaxation strains the crystal by up to 3.8% and shifts atoms by up to 0.11 Å.", "The crystal has moments on Cu, which has no U, and in our tests on such compounds the gap in r²SCAN+U was typically a third of HSE06's."]}, "run_times": {"this_property": ["Drawing of randomly displaced supercells: 3 s on 4 vCPUs (Intel Xeon).", "r²SCAN+U single point, 146 runs (spin-polarised): from 21 s (60 atoms, 12 k-points) to 2.4 min (100 atoms, 12 k-points) on 16 vCPUs, summing to 2.2 h.", "PBEsol+U single point, 4 runs (20 atoms, spin-polarised): from 10 s (24 k-points, light settings) to 24 s (48 k-points) on 4 vCPUs (AMD EPYC), summing to 71 s.", "PBEsol+U single point (20 atoms, 200 k-points, spin-polarised): 45 s on 16 vCPUs (AMD EPYC).", "PBEsol+U search for the lowest filling of the orbitals, 2 runs (20 atoms, 18 k-points, spin-polarised, light settings): 14 to 52 s each on 4 vCPUs (AMD EPYC).", "PBEsol+U relaxation (20 atoms, 48 k-points, spin-polarised, 7 steps): 21 s on 16 vCPUs (AMD EPYC).", "PBEsol+U single point with band energies, 3 runs (20 atoms, 200 k-points, spin-polarised): from 30 s (bands at 15 k-points) to 61 s (bands at 190 k-points) on 16 vCPUs (AMD EPYC), summing to 2.2 min.", "PBEsol+U DFPT permittivity and Born charges with their ground state (20 atoms, 72 k-points, further k-points of its own for the field's response, spin-polarised): 83 s on 16 vCPUs (AMD EPYC).", "phono3py and FourPhonon, phonon Boltzmann transport with three-phonon scattering and randomly sampled four-phonon processes, after a fit of force constants to given forces (10 atoms, 891 three-phonon q-points): 21 min on 16 vCPUs (AMD EPYC).", "Together these used 42 vCPU-hours."]}}